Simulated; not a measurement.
{"formula": "TaV2Ga", "space_group": "P4/mmm", "property": "magnetic ground state among collinear orders", "method": {"name": "r²SCAN", "program": "dft", "known_error": "On metals of V to Ni other than oxides and halides in our tests, it told rightly whether a magnet has a net moment or is an antiferromagnet in 82 of 96, made strong magnets' net moments 14% too large on average, and gave moments to 13 of 22 that have no magnetic order. Its competing phases and elements may have used any of our builds. Put on one zero, their energies agreed within 0.13 meV per atom in nine of ten, but about one magnetic run in fifty ended in another state."}, "notes": ["The moments are spins alone, and a site's is that within a sphere whose radius is about 0.4 of its atom's shortest bond.", "The values with spin–orbit coupling rest on a further run, with no atom moved and the spins started along c. All the others leave it out.", "Plain r²SCAN's moments in the antiferromagnetic metals that we tested were about right where the measured ones are large, but 1 to 2 μB too high where those are about 2 μB or less. Plain r²SCAN also gives moments, small or large, to many metals that have no magnetic order.", "r²SCAN's large moments on V made several metals' volumes over 5% too large in our tests."], "caution": "Some of these results are doubtful; see the notes after them.", "values": {"magnetic_order": "antiferromagnetic", "kind_of_order_is_decided_in_this_method": true, "net_moment_μB_per_formula_unit": 0.0, "site_moments_μB": {"V": [1.8, -1.8]}, "with_spin_orbit": {"sizes_of_spin_moments_μB": {"V": 1.79}}, "without_it_on_the_same_k_points": {"sizes_of_spin_moments_μB": {"V": 1.8}}, "list_of_orders": [{"order": "the ground state's order (spins opposed in all of the V–V pairs at 3.02 Å and all at 3.33 Å)", "energy_meV_per_magnetic_atom": -116}, {"order": "spins opposed in none of the V–V pairs at 3.02 Å and all at 3.33 Å (0.3 μB on V)", "energy_meV_per_magnetic_atom": -2.6}, {"order": "no moments", "energy_meV_per_magnetic_atom": 0}]}, "structure": {"cell": {"a": 4.271, "c": 3.327}, "sites": [["Ta", "1a", 0, 0, 0], ["V", "2e", 0, 0.5, 0.5], ["Ga", "1c", 0.5, 0.5, 0]], "relaxed_in": "r²SCAN", "starting_structure": "a calculated one from the Alexandria database"}, "ground_state": {"method": "r²SCAN", "program": "dft", "energy_above_hull_meV_per_atom": 42}, "notes_on_the_results": {"notes": ["By their coarse meshes of k-points, the list's energies can be several meV off.", "Spins are opposed in all of the V–V pairs at 3.02 Å and in all at 3.33 Å.", "This is the lowest state found from 14 collinear starts. The list's distances and energies, per V, are from rougher runs with fewer k-points, on one structure close to the final one. With the two compared states relaxed and with the full k-points, this state lies 88 meV per V below the state without moments."]}}